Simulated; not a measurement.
{"formula": "Pd3AgGa2", "space_group": "P4/mmm", "property": "plasma frequency and Fermi velocity", "method": {"name": "r²SCAN", "program": "The DFT code and BoltzTraP2 26.3.1", "known_error": "In our tests on 28 metals, its plasma frequencies missed the measured ones by 13% in the median and were mostly too high, most of all in the magnets Fe and FeSn, at 1.7 and 2.6 times the measured."}, "notes": ["BoltzTraP2 interpolated the bands from 1360 irreducible k-points. The sums over the Fermi surface are at 300 K, without spin–orbit coupling. The plasma frequency is Drude's, unscreened. All electrons are taken to have one mean free path λ, which isn't calculated. Correlations that make electrons heavier are left out."], "values": {"plasma_frequency_eV": 6.45, "rms_fermi_velocity_1e5_m_per_s": 8.91, "resistivity_times_mean_free_path_1e-16_ohm_m2": 11.0, "lowest_plasma_frequency_eV": 6.34, "highest_plasma_frequency_eV": 6.5, "resistivity_times_mean_free_path_along_best_axis_1e-16_ohm_m2": 10.3, "resistivity_times_mean_free_path_along_worst_axis_1e-16_ohm_m2": 12.7}, "structure": {"cell": {"a": 3.013, "c": 9.909}, "sites": [["Pd", "1a", 0, 0, 0], ["Pd", "2g", 0, 0, 0.3057], ["Ag", "1d", 0.5, 0.5, 0.5], ["Ga", "2h", 0.5, 0.5, 0.1623]], "relaxed_in": "r²SCAN", "starting_structure": "a calculated one from the Alexandria database"}, "ground_state": {"method": "r²SCAN", "program": "dft", "energy_above_hull_meV_per_atom": 49, "magnetic_order": "none"}, "notes_on_the_results": {"notes": ["The plasma frequency is 6.50 eV in the ab plane and 6.34 along c, with a root mean square of 6.45. On their own k-mesh, these sums have 0.30 states per eV and atom at the Fermi level.", "The resistivity times λ is 10.3 × 10⁻¹⁶ Ω m² in the ab plane and 12.7 along c, with a harmonic mean of 11.0."]}, "run_times": {"this_property": ["r²SCAN single point with band energies, 5 runs (6 atoms, 486 k-points): from 14 s (bands at 90 k-points) to 38 s (bands at 320 k-points) on 4 vCPUs, summing to 2.1 min.", "r²SCAN single point with band energies, 2 runs (6 atoms, 486 k-points): 14 s (bands at 540 k-points) and 14 s (bands at 1,360 k-points) on 16 vCPUs.", "BoltzTraP2, band interpolation and Boltzmann transport, 4 runs (6 atoms, 6 bands): from 14 s (540 irreducible k-points) to 27 s (1,360 irreducible k-points) on 4 vCPUs (AMD EPYC), summing to 76 s.", "Together these used 21 vCPU-minutes."]}}